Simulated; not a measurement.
{"formula": "RbNaMnCl6", "space_group": "P312", "property": "band gap", "method": {"name": "HSE06, without phonons or spin–orbit coupling", "program": "dft", "known_error": "In our tests on 44 magnetic insulators of 3d metals, HSE06 missed the measured gap, mostly an edge of absorption, by 0.7 eV on average, and was usually too wide."}, "notes": ["The least direct gap is taken within one spin.", "HSE06's band edges were sought on its k-mesh, at points where the ground state's bands lie at or near their edges, and where its own levels pointed to a narrower gap. So a place that symmetry doesn't fix is usually taken from those bands, and is only rough.", "Coordinates of k are in the reciprocal axes of the conventional cell.", "The remaining notes are on the crystal's structure and ground state.", "r²SCAN+U+rVV10 can choose the wrong magnetic order, or give one to a crystal that really has none."], "caution": "The crystal's structure or ground state is in some doubt; see the notes after the results.", "values": {"band_gap_eV": 2.39, "gap_type": "between opposite spins", "valence_top_at": "M", "conduction_bottom_at": "near k = (0.67, −0.33, 0.17)", "least_direct_gap_eV": 2.47, "least_direct_gap_at": "near k = (0.61, −0.28, 0.11)", "sizes_of_the_largest_moments_within_atomic_spheres_μB": {"Mn": 3.17}}, "structure": {"cell": {"a": 6.685, "c": 6.805}, "sites": [["Rb", "1a", 0, 0, 0], ["Na", "1d", "1/3", "2/3", 0.5], ["Mn", "1f", "2/3", "1/3", 0.5], ["Cl", "6l", 0.3932, 0.0498, 0.6965]], "relaxed_in": "r²SCAN+U+rVV10 (U = 1.7 eV on Mn)", "starting_structure": "a calculated one from the Alexandria database"}, "ground_state": {"method": "r²SCAN+U+rVV10", "program": "dft", "energy_above_hull_meV_per_atom": 81, "band_gap_eV": 1.44, "magnetic_order": "ferromagnetic", "kind_of_order_is_decided_in_this_method": false}, "notes_on_the_results": {"notes": ["The valence top is in the minority spin, and the conduction bottom in the other.", "The remaining notes are on the crystal's structure and ground state.", "The magnetic order is undecided, since the lowest states are too close to rank with confidence."]}, "run_times": {"this_property": ["HSE06 single point with band energies (9 atoms, 3×3×3 k-mesh, bands at 5 k-points, spin-polarised): 41 s on 16 vCPUs (Intel Xeon)."]}}